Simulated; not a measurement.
{"stack_from_the_bottom_up": "Rh(111) | 7 atomic planes of W(110) | Rh(111)", "subject": "The electrical resistance and the adhesion of a thin crystalline layer between two conductors, as at the floor of a via in a chip's wiring.", "series": ["Conductors on both sides of 7 atomic planes of W(110) (what changes is the conductor, and with it the match of the lattices)", "Films of W(110) between two crystals of Rh(111) (what changes is the film's thickness)"], "method": {"structure": "Plane-wave PAW r²SCAN in our DFT code, at 0 K, with a smooth cutoff centred on 450 eV and no spin–orbit coupling. The slab has 95 atoms and 37 Å², with vacuum beyond it and a dipole correction. Its crystals share one plane lattice, at which each bulk was relaxed along the normal. Each lead's outer planes keep that bulk's spacing, and the upper ones move as one block. The rest was relaxed with 22 k-points in the plane and 0.2 eV of Gaussian smearing, without spin.", "search": "The learned potentials PET-MAD-XS and PET-MAD proposed forms, in 360 relaxations and short anneals. Those varied each crystal's translation and twin, and the number of each lead's atoms at its face (by whole formula units), which come from or go to its bulk. 2 of 2 independent searches ended within 0.01 J/m² of PET-MAD's lowest. r²SCAN relaxed 7 forms, and the lowest that kept both leads' crystals whole is given. The faces, their terminations and orientation, and the repeat were chosen, and not searched. The interfaces were kept sharp, so mixing and reaction weren't tried.", "resistance": "Landauer transmission at zero bias between two semi-infinite perfect crystals, from plane-wave PAW DFT in our DFT code, in r²SCAN, PBEsol and LAK (the meta-GGA of Lebeda, Aschebrock and Kümmel), all on one structure. The junction's potential comes from a slab of 155 atoms, with about 15 Å or more of each crystal, k-points that span 38 Å or more, a Gaussian smearing of 0.1 eV and no search for lower electronic states. Each crystal's potential comes from a bulk run of its own. The plane waves fade out smoothly around 450 eV in r²SCAN, 360 eV in PBEsol and 570 eV in LAK. The conductance per area, G, is averaged over the electrons' energies at 300 K, with the atoms at rest, and is summed over 128 inequivalent k-points in r²SCAN, on a fixed mesh of 18×14. With G₁ and G₂ the perfect crystals' ballistic conductances, the specific resistance is 1/G − (1/G₁ + 1/G₂)/2, a formula that takes the arriving electrons' directions to be randomised. 1 fΩ m² is 10⁻¹⁵ Ω m².", "adhesion": "The work of adhesion parts two materials. A bare lead is left with a perfect, pure face, for which any atoms come from or go to its bulk, and a film stays on its other side. The stack has the same layers from both ends, so only its upper side was parted. Each half keeps the stack's plane lattice, and was shaken and relaxed by r²SCAN, with no search for reconstructions. The energies are single points with 46 k-points and 0.15 eV of smearing, extrapolated to none, each with a search for lower electronic states, which tries other magnetic orders in r²SCAN only. PBEsol and RPBE use r²SCAN's structures, scaled evenly to their own mean volume of the two leads."}, "checks_and_errors": {"resistance": "This method missed its lab check. On sharp joins of 27 pairs of elemental metals, the main method differed from the resistances measured in cold, mostly sputtered multilayers by a factor of 1.8 on average, with 16 too high, and several off by over threefold. A magnet counted by a quarter of the sum of its two spins' resistances. Without the 4 pairs that mix most in those samples the mean factor was 1.6. Where two pairs' measurements differ by over 75%, it ordered them rightly 83% of the time. Through a layer of h-BN it was many orders of magnitude under the one measurement, whose transferred sheet may not have been in clean contact. We found no usable measurement for a conducting liner, a residue or a compound's join. As a second code, SIESTA with TBtrans repeated 88 of our smaller junctions in PBEsol, on the same structures and by the same formula. Of those, 53 had a liner or residue, and 81 were drawn at random. It gave no result on 2 more. It hadn't finished 2 more. Our DFT code's whole resistance differed from SIESTA's by a median 1.9%, and by at most 17%.", "adhesion": "Works of adhesion missed our lab check, on 12 similar pairs, nearly all with Cu. Clean cells at 0 K differed from the measurements, most of which were made hot, by 99% of their size on average (10 too high).", "our_tests_of_these_stacks": "In 12 stacks, longer leads with refined k-points moved the resistance by under 4%, but by 9% through graphene. In eight, denser k-points moved the work by under 1%. Relaxing 4 Å more of each lead moved the work by up to 3%, and the resistance by up to 4% in six joins and by 5, 9 and 21% through three crystalline films. In 11 such stacks drawn at random, a search of twice the effort from another seed found a form over 0.01 J/m² lower once, by 0.08 J/m². The match matters more: Mo(001) | TiN(001) | Mo(001) had about three times the resistance and twice the adhesion with Mo[100] along TiN[110], atom for atom, as with their cube axes aligned, at 8:9 cells.", "limits": "The film has no vacancies or grain boundaries, and its atoms are at rest, so it lacks a real film's own resistivity, and its resistance needn't rise with its thickness. A real liner is often amorphous, off its formula or oxidised. A small repeat has no widely spaced misfit dislocations, and fixes the crystals' orientation and strain."}, "layers_in_r²SCAN": {"lower Rh": {"crystal": "fcc", "surface_cells": 6, "principal_strains_in_the_plane_percent": [-0.6, -1.2], "strain_along_the_normal_percent": 0.5}, "W": {"crystal": "bcc", "surface_cells": 5, "principal_strains_in_the_plane_percent": [2.6, 1.2], "height_from_its_lowest_atom_to_its_highest_A": 13.25, "mean_and_largest_distance_of_an_atom_from_its_crystal's_site_A": [0.02, 0.08], "least_angle_between_its_closest_rows_and_those_of_the_crystal_below_deg": 19}, "upper Rh": {"crystal": "fcc", "surface_cells": 6, "principal_strains_in_the_plane_percent": [-0.6, -1.2], "strain_along_the_normal_percent": 0.5, "least_angle_between_its_closest_rows_and_those_of_the_crystal_below_deg": 19, "orientation": "the lower lead's, turned by 180° about the normal"}, "atoms_added_to_the_lower_and_the_upper_lead's_perfect_face": [0, 0]}, "resistance": {"by_method": {"r²SCAN": {"specific_resistance_fOhm_m2": 2.38, "conductance_per_fOhm_m2": 0.3542, "perfect_crystal's_ballistic_conductance_per_fOhm_m2": 2.23, "percent_of_channels_reflected": 84.1, "change_in_the_resistance_on_every_other_k_point_percent": -3.6}, "PBEsol": {"specific_resistance_fOhm_m2": 2.21, "conductance_per_fOhm_m2": 0.3762, "perfect_crystal's_ballistic_conductance_per_fOhm_m2": 2.22, "percent_of_channels_reflected": 83.0, "change_in_the_resistance_on_every_other_k_point_percent": -0.7}, "LAK": {"specific_resistance_fOhm_m2": 2.62, "conductance_per_fOhm_m2": 0.3268, "perfect_crystal's_ballistic_conductance_per_fOhm_m2": 2.26, "percent_of_channels_reflected": 85.5, "change_in_the_resistance_on_every_other_k_point_percent": -1.7}}, "range_across_methods_as_percent_of_their_mean": 17.1, "what_it_adds_to_a_via_of_10_by_10_nm_in_r²SCAN_ohm": 23.8}, "adhesion": {"W | upper Rh": {"work_of_adhesion_J_m2": {"r²SCAN": 5.26, "PBEsol": 5.5, "RPBE": 4.49}, "work_functions_of_the_parted_faces_in_r²SCAN_eV": {"lower half": 4.77, "upper half": 5.17}}}, "with_copper_for_comparison": {"Cu(111) | 7 atomic planes of W(110) | Cu(111)": {"specific_resistance_fOhm_m2": {"r²SCAN": 3.98, "PBEsol": 3.39, "LAK": 5.19}, "work_of_adhesion_J_m2": {"r²SCAN": 3.82, "PBEsol": 4.05, "RPBE": 3.1}}}, "bonds_and_charges_in_r²SCAN": {"lower Rh | W": {"spacing_of_the_two_first_layers_A": 2.24, "their_ranges_of_heights_A": [0.29, 0.03], "pairs_of_the_two_materials": {"Rh-W": {"shortest_A": 2.44, "within_3.44_A": {"per_nm2": 43.4, "mean_A": 2.8}}}, "atoms_at_the_interface": {"lower Rh": {"Rh": {"atoms": 6, "mean_bader_charge_e": -0.26, "mean_hirshfeld_moment_muB": -0.01}}, "W": {"W": {"atoms": 5, "mean_bader_charge_e": 0.31, "mean_hirshfeld_moment_muB": 0.0}}}}, "W | upper Rh": {"spacing_of_the_two_first_layers_A": 2.24, "their_ranges_of_heights_A": [0.03, 0.29], "pairs_of_the_two_materials": {"W-Rh": {"shortest_A": 2.44, "within_3.44_A": {"per_nm2": 43.4, "mean_A": 2.8}}}, "atoms_at_the_interface": {"W": {"W": {"atoms": 5, "mean_bader_charge_e": 0.31, "mean_hirshfeld_moment_muB": 0.0}}, "upper Rh": {"Rh": {"atoms": 6, "mean_bader_charge_e": -0.26, "mean_hirshfeld_moment_muB": -0.01}}}}, "the leads' deeper relaxed planes": {"lower Rh": {"Rh": {"atoms": 12, "mean_bader_charge_e": -0.01, "mean_hirshfeld_moment_muB": -0.06}}, "upper Rh": {"Rh": {"atoms": 12, "mean_bader_charge_e": -0.01, "mean_hirshfeld_moment_muB": -0.06}}}, "net_bader_charge_e_per_nm2": {"lower Rh": -4.4, "W": 8.7, "upper Rh": -4.4}}, "notes": ["r²SCAN found moments of up to 0.4 μB in the stack, 0.4 μB in the lower half and 0.4 μB in the upper half, counting the slab's far faces. The other methods' single points lost them, so those moments may be an artefact of r²SCAN."], "structure": {"about": "The relaxed slab. Its first 12 atoms and its next 12 are perfect crystal, which the lower and the upper lead continue.", "cell_A": [[5.335, 0.0, 0.0], [1.3736, 6.9069, 0.0], [0.0, 0.0, 49.0]], "atoms_A": [["Rh", 5.341, 3.063, 8.705], ["Rh", 4.021, 5.365, 8.705], ["Rh", 1.326, 0.761, 8.705], ["Rh", 2.673, 3.063, 8.705], ["Rh", 1.353, 5.365, 8.705], ["Rh", 3.994, 0.761, 8.705], ["Rh", 4.009, 3.829, 6.5], ["Rh", 2.688, 6.131, 6.5], ["Rh", 5.329, 1.526, 6.5], ["Rh", 1.341, 3.829, 6.5], ["Rh", 5.356, 6.131, 6.5], ["Rh", 2.662, 1.526, 6.5], ["Rh", 2.95, 6.285, 39.732], ["Rh", 4.271, 3.983, 39.732], ["Rh", 5.591, 1.681, 39.732], ["Rh", 5.618, 6.285, 39.732], ["Rh", 1.603, 3.983, 39.732], ["Rh", 2.924, 1.681, 39.732], ["Rh", 0.245, 0.144, 41.937], ["Rh", 2.939, 4.749, 41.937], ["Rh", 4.259, 2.446, 41.937], ["Rh", 2.912, 0.144, 41.937], ["Rh", 5.606, 4.749, 41.937], ["Rh", 1.592, 2.446, 41.937], ["Rh", 4.074, 0.788, 15.244], ["Rh", 2.611, 3.029, 15.236], ["Rh", 1.346, 5.353, 15.355], ["Rh", 1.384, 0.743, 15.419], ["Rh", 5.309, 3.102, 15.419], ["Rh", 4.021, 5.363, 15.524], ["Rh", 2.686, 1.521, 13.076], ["Rh", 1.323, 3.848, 13.087], ["Rh", 5.355, 6.133, 13.113], ["Rh", 5.366, 1.539, 13.071], ["Rh", 3.99, 3.846, 13.109], ["Rh", 2.696, 6.139, 13.089], ["Rh", 1.343, 2.301, 10.877], ["Rh", 5.345, 4.601, 10.889], ["Rh", 2.657, -0.006, 10.885], ["Rh", 4.01, 2.301, 10.88], ["Rh", 2.679, 4.602, 10.884], ["Rh", 5.324, -0.004, 10.881], ["W", 3.114, 3.339, 17.599], ["W", 5.473, 4.709, 17.625], ["W", 2.513, 6.065, 17.619], ["W", 3.485, 0.542, 17.595], ["W", 0.641, 1.928, 17.596], ["W", 1.594, 4.004, 19.812], ["W", 3.992, 5.392, 19.821], ["W", 6.39, 6.775, 19.809], ["W", 2.094, 1.25, 19.81], ["W", 4.515, 2.623, 19.807], ["W", 5.459, 4.697, 22.014], ["W", 2.525, 6.086, 22.013], ["W", 3.563, 0.558, 22.013], ["W", 0.638, 1.938, 22.014], ["W", 3.048, 3.319, 22.012], ["W", 3.992, 5.393, 24.218], ["W", 6.401, 6.774, 24.218], ["W", 2.101, 1.249, 24.218], ["W", 4.51, 2.63, 24.22], ["W", 1.584, 4.012, 24.219], ["W", 2.528, 6.085, 26.425], ["W", 3.564, 0.558, 26.423], ["W", 0.639, 1.939, 26.425], ["W", 3.05, 3.318, 26.423], ["W", 5.452, 4.706, 26.423], ["W", 6.396, 6.779, 28.627], ["W", 2.108, 1.245, 28.629], ["W", 4.521, 2.627, 28.624], ["W", 1.584, 4.013, 28.616], ["W", 3.982, 5.397, 28.628], ["W", 3.568, 0.551, 30.84], ["W", 0.706, 1.96, 30.838], ["W", 3.066, 3.331, 30.812], ["W", 5.44, 4.686, 30.817], ["W", 2.451, 6.071, 30.84], ["Rh", 1.606, 3.982, 32.913], ["Rh", 2.891, 1.72, 33.017], ["Rh", 5.676, 6.269, 33.019], ["Rh", 4.265, 3.973, 33.081], ["Rh", 5.528, 1.648, 33.199], ["Rh", 3.03, 6.314, 33.194], ["Rh", 5.615, 4.757, 35.348], ["Rh", 1.573, 2.464, 35.328], ["Rh", 2.949, 0.157, 35.366], ["Rh", 2.938, 4.75, 35.325], ["Rh", 4.24, 2.466, 35.349], ["Rh", 0.268, 0.139, 35.361], ["Rh", 4.281, 5.521, 37.556], ["Rh", 5.597, 3.22, 37.554], ["Rh", 1.593, 0.919, 37.557], ["Rh", 1.614, 5.518, 37.552], ["Rh", 2.928, 3.219, 37.548], ["Rh", 4.261, 0.919, 37.56]]}, "run_times": ["r²SCAN relaxation of a bulk crystal, in our DFT code, 2 runs (1 atoms): 4 to 5 s each on 8 vCPUs (AMD EPYC).", "r²SCAN relaxation of the bulk crystals on their common plane lattice, in our DFT code (1 atoms): 68 s on 16 vCPUs (Intel Xeon).", "search for the stack's forms with the learned potentials PET-MAD-XS and PET-MAD, 2 runs (95 atoms): 517 to 531 s each on 16 vCPUs (AMD EPYC).", "r²SCAN relaxation of the stack, in our DFT code, 7 runs (93 to 95 atoms): 822 to 5,886 s each on 16 vCPUs (AMD EPYC, Intel Xeon).", "r²SCAN single point of a strained bulk crystal, in our DFT code (1 atoms): 63 s on 16 vCPUs (Intel Xeon).", "r²SCAN single point, in our DFT code, in which at least one calculation stopped for want of memory: 1,293 s on 16 vCPUs (Intel Xeon).", "r²SCAN single point, in our DFT code (95 atoms): 116 s on one H100.", "r²SCAN relaxation of one of the parted halves, in our DFT code, 2 runs (30 to 65 atoms): 90 to 369 s each on 16 vCPUs (Intel Xeon).", "r²SCAN single point, in our DFT code, 2 runs (30 to 65 atoms): 954 to 1,540 s each on 16 vCPUs (AMD EPYC, Intel Xeon).", "PBEsol relaxation of a bulk crystal, in our DFT code (1 atoms): 9 s on 8 vCPUs (AMD EPYC).", "PBEsol single point, in our DFT code, 2 runs (30 to 65 atoms): 110 to 445 s each on 16 vCPUs (Intel Xeon, Intel Xeon 6975P-C).", "RPBE relaxation of a bulk crystal, in our DFT code (1 atoms): 6 s on 8 vCPUs (AMD EPYC).", "RPBE single point, in our DFT code, 2 runs (30 to 65 atoms): 389 to 961 s each on 16 vCPUs (Intel Xeon).", "PBEsol single point, in our DFT code (95 atoms): 28 s on one H100.", "RPBE single point, in our DFT code (95 atoms): 27 s on one H100.", "r²SCAN transmission in our DFT code (155 atoms): 80 s on one H100.", "PBEsol transmission in our DFT code (155 atoms): 74 s on one H100.", "LAK transmission in our DFT code (155 atoms): 83 s on one H100."]}